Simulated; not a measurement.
{"formula": "SrIrGa", "space_group": "C2/m", "property": "Bader charges", "method": {"name": "r²SCAN, with Bader's analysis of the density", "program": "our DFT code", "known_error": "In our tests on over 100 crystals, our DFT code's and VASP's mean charges of an element differed by 0.01 e in the median, and by about 0.3 e at most, in perchlorates, where our DFT code's match a calculation with all the electrons."}, "notes": ["A Bader charge is not an oxidation state: in a salt it's usually smaller, and in an alloy it also counts how the atoms share the space.", "Our own script averages the atoms' charges, and gives any maximum of the density on a bond between two like atoms of a non-metal or metalloid to those atoms.", "Electrons between the atoms, as in an electride, count as an atom's unless the density has a maximum there.", "The values leave out spin–orbit coupling."], "values": {"mean_charges_e": {"Sr": 1.35, "Ir": -1.37, "Ga": 0.02}, "mean_basin_volumes_Å3": {"Sr": 19.3, "Ir": 28.0, "Ga": 21.1}}, "structure": {"cell": {"a": 11.33, "b": 4.208, "c": 7.477, "beta": 129.79}, "sites": [["Sr", "4i", 0.0683, 0, 0.334], ["Ir", "4i", 0.3623, 0, 0.9156], ["Ga", "4i", 0.2872, 0, 0.1777]], "relaxed_in": "r²SCAN", "starting_structure": "a calculated one from the Alexandria database"}, "ground_state": {"method": "r²SCAN", "program": "our DFT code", "energy_above_hull_meV_per_atom": 46, "magnetic_order": "none"}, "notes_on_the_results": {"notes": ["The remaining notes are on the crystal's structure and ground state.", "The crystal lies 46 meV per atom above another structure of this formula, one from OQMD in space group P4/nmm."]}, "run_times": {"this_property": ["Our DFT code, r²SCAN single point with Bader charges (6 atoms, 672 k-points): 22 s on 4 vCPUs (AMD EPYC)."]}}